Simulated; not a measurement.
{"formula": "Fe5Co2", "space_group": "R-3m", "property": "electric field gradients and quadrupole couplings", "method": {"name": "r²SCAN", "program": "dft", "known_error": "In our tests on 74 crystals, none a known magnet or with a U, 83 quadrupole couplings lay typically 10% from the measured ones, but small ones can be far off, and in four salts with nearly degenerate d orbitals Fe's Mössbauer splittings were mostly 1.6 to 3 times too large."}, "notes": ["The gradients are for atoms at rest. Vzz is the tensor's principal value of largest size. A coupling is the size of eQVzz/h, for the isotope's tabulated quadrupole moment Q (Stone, IAEA, INDC(NDS)-0833, 2021). A site's number counts its element's sites in the structure's order.", "The gradients are those of the magnetic state, whose order, uneven filling of the orbitals or slight distortion can give a site a gradient or an asymmetry that the structure's symmetry forbids. Where it makes a site's atoms differ, the largest is given. An NQR line leaves out the hyperfine field of that order, which would split it.", "The remaining notes are on the crystal's structure and ground state.", "r²SCAN can give a metal moments that are too large, or that the real one lacks, and can choose the wrong order."], "caution": "Some of these results are doubtful; see the notes after them.", "values": {"sites": {"Fe1": {"Vzz_1e21_V_per_m2": -0.68, "asymmetry": 0.0}, "Fe2": {"Vzz_1e21_V_per_m2": 1.53, "asymmetry": 0.0}, "Fe3": {"Vzz_1e21_V_per_m2": 0.23, "asymmetry": 0.0}, "Co": {"Vzz_1e21_V_per_m2": 0.25, "asymmetry": 0.0, "Vzz_axis": "along c (towards a neighbouring Fe)", "isotope": "59Co", "quadrupole_coupling_size_MHz": 2.52, "highest_NQR_line_MHz": 0.54}}}, "structure": {"cell": {"a": 4.011, "c": 17.337}, "sites": [["Fe", "3a", 0, 0, 0], ["Fe", "6c", 0, 0, 0.1447], ["Fe", "6c", 0, 0, 0.4271], ["Co", "6c", 0, 0, 0.2857]], "relaxed_in": "r²SCAN", "starting_structure": "a calculated one from the Alexandria database"}, "ground_state": {"method": "r²SCAN", "program": "dft", "energy_above_hull_meV_per_atom": 0, "magnetic_order": "ferromagnetic"}, "notes_on_the_results": {"notes": ["At Co, a coarser mesh of k-points changes the gradient by 10%.", "By Löwdin's projections, Co's d orbitals hold 7.78 electrons, and dxy + dx²−y² − (dxz + dyz)/2 − dz² is 0.00, with z along the axis of Vzz. These counts move charge from anions to cations, so they compare only between sites with like neighbours, and to about 0.03 electron. A positive imbalance makes Vzz more positive, but uneven p orbitals, which aren't counted, often outweigh it.", "At Fe1, Fe2 and Fe3, a coarser mesh of k-points may change the gradient by up to a quarter, or by 0.04 × 10²¹ V/m² where it is small."]}, "run_times": {"this_property": ["r²SCAN single point with electric field gradients, 2 runs (7 atoms, spin-polarised): 33 s (2,560 k-points) and 67 s (5,324 k-points) on 16 vCPUs (AMD EPYC).", "r²SCAN single point (7 atoms, 1,323 k-points, spin-polarised): 79 s on 4 vCPUs (AMD EPYC).", "Together these used 32 vCPU-minutes."]}}